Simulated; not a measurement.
{"formula": "PaRhSbH", "space_group": "P3m1", "property": "refractive index and optical absorption", "method": {"name": "r²SCAN by independent particles, moved to HSE06's gap, without excitons, local fields, phonons or spin–orbit coupling", "program": "dft", "known_error": "In our tests on 54 crystals with direct gaps over 1.2 eV, it missed the refractive index measured below the gap by 3% on average, while Abbe numbers were about a quarter too high, and absorption near the edge was often only half the measured."}, "notes": ["If p, d or f levels of Pa and Sb form a band edge, spin–orbit coupling mixes them, which can brighten a weak or forbidden transition, though not one that parity forbids. r²SCAN misplaces the f levels of Pa, so the transitions from or to them are unreliable.", "The onsets share the error of HSE06's gap. In our three tests on gaps that end in an empty f level, HSE06 without spin–orbit coupling lay 0 to 1.1 eV above the measured optical gap.", "Coordinates of k are in the reciprocal axes of the conventional cell.", "The remaining notes are on the crystal's structure and ground state.", "Few compounds of Pa have been made, so a missing competing phase is likelier than usual.", "The ground state's two gaps alone don't show whether spin–orbit coupling has inverted the bands.", "With spin–orbit coupling a gap in r²SCAN is usually too narrow, unless the bands are inverted, so it needn't be nearer the real one than the gap without."], "caution": "Some of these results are doubtful; see the notes after them.", "values": {"refractive_index_at_long_wavelengths": 5.37, "electronic_permittivity": 28.8, "refractive_index_at_589_nm": 4.32, "refractive_index_at_589_nm_by_polarisation": {"across c": 3.95, "along c": 5.02}, "birefringence_at_long_wavelengths": 0.421, "birefringence_at_589_nm": 1.071, "abbe_number": null, "onset_of_direct_absorption_at_1_per_μm_eV": 0.82, "onset_above_band_gap_eV": 0.27, "onset_of_direct_absorption_at_10_per_μm_eV": 0.9, "direct_absorption_at_589_nm_per_μm": 67, "efficiency_of_an_ideal_solar_cell_0.5_μm_thick_by_direct_absorption_percent": 13.6}, "structure": {"cell": {"a": 4.363, "c": 4.201}, "sites": [["Pa", "1a", 0, 0, 0], ["Rh", "1b", "1/3", "2/3", 0.3538], ["Sb", "1c", "2/3", "1/3", 0.5351], ["H", "1b", "1/3", "2/3", 0.9555]], "relaxed_in": "r²SCAN", "starting_structure": "a calculated one from the Alexandria database"}, "ground_state": {"method": "r²SCAN", "program": "dft", "energy_above_hull_meV_per_atom": 5, "magnetic_order": "none"}, "notes_on_the_results": {"notes": ["Every transition is moved up by 0.35 eV, which makes the least direct gap 0.82 eV, as in HSE06. The band gap in HSE06 is 0.55 eV, and without phonons nothing is absorbed between the two.", "The transition across r²SCAN's least direct gap, at a point near k = (0.23, 0, 0.13), is weak: its Kane energy 2|p|²/m is 0.19 eV, as a mean over polarisations (0.14 across c and 0.28 along c). The first transition at that point whose mean Kane energy is 1 eV or more lies 3.02 eV higher. But absorption is strong just above that gap, so the transition across the least direct gap doesn't describe the edge.", "Up to 8 eV, the mean ε₂, smoothed by 0.1 eV, has peaks of 26 at 1.0 eV and 30 at 1.7 eV.", "Light of 589 nm lies above the direct gap, so the index there is the real part of a complex one, which we haven't tested and which can change fast with the wavelength. The mean index doesn't rise from 656 nm to 486, where it is 4.64 and 2.91, so it has no Abbe number.", "Sunlight (AM1.5G) offers 65.0 mA/cm² above the band gap of 0.55 eV, of which a film 500 nm thick on a mirror, with no reflection at its front, absorbs 53.1 by direct transitions. With only the radiative loss of a perfect absorber with that gap, a film's efficiency would be 13.6%.", "Spin–orbit coupling, which is left out, narrows the least direct gap by 0.24 eV, and may move the onsets by as much. A solar cell's efficiency could be far from this one.", "Spin–orbit coupling may invert these bands, which would make this spectrum's edge false.", "The remaining notes are on the crystal's structure and ground state.", "In r²SCAN, a gap as narrow as this crystal's is often half the real one, or less."]}, "run_times": {"this_property": ["HSE06 single point with band energies, 3 runs (4 atoms, 252 k-points): from 58 s (bands at 8 k-points) to 91 s (bands at 15 k-points) on 16 vCPUs (Intel Xeon), summing to 3.8 min.", "HSE06 single point (4 atoms, 252 k-points): 30 s on 16 vCPUs (Intel Xeon).", "r²SCAN single point with independent-particle optics (4 atoms, 576 k-points, 55 bands, k·p interpolation between the k-points): 15 s on 4 vCPUs (AMD EPYC).", "r²SCAN single point with independent-particle optics (4 atoms, 576 k-points, 1 k-point for the optics, 23 empty bands): 10 s on 4 vCPUs (AMD EPYC).", "Together these used 70 vCPU-minutes."]}}